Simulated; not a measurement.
{"formula": "YSc3Pt4", "space_group": "P4/mmm", "property": "relaxed structure and formation energy", "method": {"name": "r²SCAN", "program": "our DFT code", "known_error": "On alloys and other crystals with few anions or none in our tests, it missed measured formation enthalpies by 0.05 eV per atom and volumes by 1.5% on average. Its competing phases and elements may have used any of our builds. Put on one zero, their energies agreed within 0.13 meV per atom in nine of ten, but about one magnetic run in fifty ended in another state."}, "notes": ["A learned potential took the relaxation's first steps, and DFT finished it. No distortion of lower symmetry was looked for, except any that an order of spins or orbitals brings, so the crystal may be unstable against one.", "The values with spin–orbit coupling rest on a further run, with no atom moved. All the others leave it out. In our tests on six compounds, our DFT code and VASP differed by 0.01 eV per atom on average in the coupling's effect on the formation energy.", "The hull is built from a list of measured and predicted phases of these elements, in the same method. Most of those were relaxed by a learned potential and then loosely by DFT, which in a few left the potential's cell as it was.", "In our tests the cohesive energies of 22 transition metals missed by 0.4 eV per atom on average, and a compound carries its elements' errors in proportion.", "The states at the Fermi level are averaged over about 0.1 eV.", "A label such as Sc1 counts that element's sites, in the structure's order.", "The formation energy is relative to hcp Y (ferromagnetic in r²SCAN, unlike the real metal; the moments lower that metal by about 40 meV per Y atom), hcp Sc (ferromagnetic in r²SCAN, unlike the real metal; the moments lower that metal by about 40 meV per Sc atom) and fcc Pt.", "Our list of phases has no other structure of this formula, so none was compared."], "values": {"formation_energy_eV_per_atom": -1.273, "energy_above_hull_meV_per_atom": 58, "cohesive_energy_eV_per_atom": 6.14, "band_gap_eV": 0.0, "states_at_fermi_level_per_eV_per_atom": 0.54, "unenhanced_sommerfeld_coefficient_mJ_per_K2_per_mol_of_atoms": 1.26, "density_g_per_cm3": 11.21, "volume_Å3_per_atom": 18.58, "magnetic_order": "none", "formation_energy_with_spin_orbit_eV_per_atom": -1.245, "band_gap_with_spin_orbit_eV": 0.0, "states_at_fermi_level_with_spin_orbit_per_eV_per_atom": 0.54, "dimensions_of_bonding": 3, "is_polar": false, "nearest_neighbours_Å": {"Sc–Pt": 2.84, "Y–Pt": 2.94}, "neighbours": {"Y": "8 Pt at 2.94 Å and 6 Sc (4 at 3.33 and 2 at 3.34 Å)", "Sc1": "8 Pt at 2.84 Å, 4 Sc at 3.33 Å and 2 Y at 3.34 Å", "Sc2": "8 Pt at 2.94 Å, 4 Y at 3.33 Å and 2 Sc at 3.34 Å", "Sc3": "8 Pt at 2.84 Å and 6 Sc (4 at 3.33 and 2 at 3.34 Å)", "Pt": "6 Sc (4 at 2.84 and 2 at 2.94 Å), 2 Y at 2.94 Å and 5 Pt (1 at 3.16 and 4 at 3.33 Å)"}, "lowest_mixture_of_other_formulas": [{"formula": "ScPt", "space_group": "Cmcm", "share_of_atoms": 0.5, "formation_energy_eV_per_atom": -1.32, "structure_is_from": "OQMD"}, {"formula": "YScPt2", "space_group": "Cmcm", "share_of_atoms": 0.5, "formation_energy_eV_per_atom": -1.342, "structure_is_from": "our own calculations"}], "energy_above_that_mixture_meV_per_atom": 58}, "structure": {"cell": {"a": 4.716, "c": 6.686}, "sites": [["Y", "1a", 0, 0, 0], ["Sc", "1b", 0, 0, 0.5], ["Sc", "1c", 0.5, 0.5, 0], ["Sc", "1d", 0.5, 0.5, 0.5], ["Pt", "4i", 0, 0.5, 0.2638]], "relaxed_in": "r²SCAN", "before_relaxation": {"source": "a calculated one from the Alexandria database", "space_group": "P4/mmm", "cell": {"a": 4.79, "c": 6.576}, "sites": [["Y", "1a", 0, 0, 0], ["Sc", "1b", 0, 0, 0.5], ["Sc", "1c", 0.5, 0.5, 0], ["Sc", "1d", 0.5, 0.5, 0.5], ["Pt", "4i", 0, 0.5, 0.2623]]}}, "notes_on_the_results": {"notes": ["The ScPt in the mixture lies 15 meV per atom below a measured form, which is in space group Pm-3m (COD 1523662).", "No lower state came from starting with parallel or opposed spins."]}, "run_times": {"relaxation_and_ground_state": ["The learned potential PET-MAD, first guess at the structure, which DFT may not use (8 atoms): 11 s on 4 vCPUs (Intel Xeon).", "Our DFT code, r²SCAN single point, 9 runs (8 atoms): from 7 s (216 k-points, spin-polarised, light settings) to 19 s (576 k-points) on 4 vCPUs (AMD EPYC), summing to 1.7 min.", "Our DFT code, r²SCAN single point, 2 runs (16 atoms, 108 k-points, spin-polarised, light settings): 11 to 13 s each on 16 vCPUs (AMD EPYC).", "Our DFT code, r²SCAN relaxation (8 atoms, 256 k-points, 4 steps): 18 s on 4 vCPUs (AMD EPYC).", "Our DFT code, r²SCAN relaxation (8 atoms, 576 k-points, 4 steps): 10 s on 16 vCPUs (AMD EPYC).", "Our DFT code, r²SCAN single point with band energies (8 atoms, 294 k-points, bands at 157 k-points): 17 s on 4 vCPUs (AMD EPYC).", "Our DFT code, r²SCAN single point with density of states (8 atoms, 108 k-points, 864-point k-mesh for the density of states): 13 s on 4 vCPUs (AMD EPYC).", "Our DFT code, r²SCAN+SOC single point with density of states (8 atoms, 108 k-points, 864-point k-mesh for the density of states): 14 s on 16 vCPUs (AMD EPYC).", "Together these used 24 vCPU-minutes."]}}